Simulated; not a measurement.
{"formula": "SnVI4", "space_group": "C2/m", "property": "effective masses", "method": {"name": "r²SCAN+U+rVV10 without spin–orbit coupling or phonons, as the bare bands' conductivity masses, averaged over each edge's carriers at 300 K", "program": "The DFT code and BoltzTraP2 26.3.1", "known_error": "We have no test on magnets, whose masses depend strongly on the functional and the U."}, "notes": ["The layers lie in the bc plane.", "A carrier's mass is the harmonic mean over directions.", "The distance to the next band is the least at one k-point, among the states within 0.1 eV of the edge.", "A density-of-states mass is that of one band with both spins which would hold as many carriers.", "Spin–orbit coupling on its heavy atoms can change the masses markedly.", "The moments are held in their order, which a real crystal may have lost at 300 K. Another order, even of nearly the same energy, can halve or double a heavy mass.", "These masses can depend strongly on the U, and with the same U two codes differed by a quarter in one of our tests. Real carriers in such a crystal may hop as small polarons, which are left out.", "Coordinates of k are in the reciprocal axes of the conventional cell.", "The remaining notes are on the crystal's structure and ground state.", "In our tests on five chlorides and bromides, the gap in r²SCAN with a U was up to 1.5 eV too narrow.", "r²SCAN+U+rVV10 can choose the wrong magnetic order, or give one to a crystal that really has none."], "caution": "Some of these results are doubtful; see the notes after them.", "values": {"electron_mass_mₑ": 1.5, "electron_masses_by_direction_mₑ": {"at 6° from [10−1]": 0.93, "along b": 1.8, "at 26° from the normal to the ab plane": 2.6}, "electron_mass_within_layers_mₑ": 1.4, "electron_density_of_states_mass_mₑ": 1.1, "effective_density_of_conduction_states_at_300_K_per_cm3": 3e+19, "conduction_bottom_at": "zone-boundary point k = (1, 0, −0.5)", "distance_to_the_next_conduction_band_of_its_spin_eV": 0.15, "distance_to_the_conduction_bottom_of_the_other_spin_eV": 0.13, "hole_mass_mₑ": 1.6, "hole_masses_by_direction_mₑ": {"at 14° from the normal to the bc plane": 1.2, "along b": 1.6, "at 14° from c": 2.6}, "hole_mass_within_layers_mₑ": 1.9, "hole_density_of_states_mass_mₑ": 1.2, "effective_density_of_valence_states_at_300_K_per_cm3": 3.4e+19, "valence_top_at": "zone-boundary point k = (1, 0, 0)", "distance_to_the_next_valence_band_of_its_spin_eV": 0.64, "distance_to_the_valence_top_of_the_other_spin_eV": 0.1}, "structure": {"cell": {"a": 15.56, "b": 4.249, "c": 7.601, "beta": 117.9}, "sites": [["Sn", "2a", 0, 0, 0], ["V", "2d", 0, 0.5, 0.5], ["I", "4i", 0.1205, 0, 0.7613], ["I", "4i", 0.3721, 0, 0.6789]], "relaxed_in": "r²SCAN+U+rVV10 (U = 1 eV on V)", "starting_structure": "a calculated one from the Open Quantum Materials Database"}, "ground_state": {"method": "r²SCAN+U+rVV10", "program": "dft", "energy_above_hull_meV_per_atom": 27, "magnetic_order": "ferromagnetic", "kind_of_order_is_decided_in_this_method": false}, "notes_on_the_results": {"notes": ["HSE06 puts the conduction bottom at zone-boundary point k = (1, 0, 0), so the electrons' masses may differ from these.", "The remaining notes are on the crystal's structure and ground state.", "The magnetic order is undecided, since the lowest states are too close to rank with confidence.", "The gap depends on the order: in r²SCAN+U+rVV10 and on the same k-points, another state, with opposed spins and no net moment, has a gap that is 0.22 eV wider."]}, "run_times": {"this_property": ["r²SCAN+U+rVV10 single point with band energies, 5 runs (6 atoms, 288 k-points, spin-polarised): from 15 s (bands at 263 k-points) to 40 s (bands at 293 k-points) on 16 vCPUs, summing to 2.3 min.", "BoltzTraP2, band interpolation and Boltzmann transport (6 atoms, 6 bands, 588 irreducible k-points): 7 s on 4 vCPUs (Intel Xeon).", "Together these used 38 vCPU-minutes."]}}